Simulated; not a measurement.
{"material": "amorphous SiO₂/largely crystalline HfO₂ with an oxide layer of 75% Nb and 25% Lu", "family": "dipole layers between amorphous silica and largely crystalline hafnia", "design": {"dopant": "Lu", "codopant": "Nb", "share": 75}, "added_cations_1e14_per_cm2": {"Lu": 1.81, "Nb": 5.44}, "method": "Learned potentials made this structure. NEP89 quenched the two films, and PET-MAD relaxed them, and then, with every mass set to 25 u, melted the middle of the stack at 5000 K, held it at 3200 K for 4.5 ps, cooled it to 1400 K in 9 ps and then to 100 K, and relaxed it. r²SCAN at 500 eV (PAW, Γ point, dipole correction) then relaxed it for up to 12 steps, towards 0.12 eV/Å. Atoms tagged 0 stayed where the potentials put them, and those tagged 2 moved as one body. The undoped stacks' and crystalline oxides' values were calculated beforehand in the DFT code, with the same PAW files. A threshold shift is the vacuum step of a blank, which is the same stack with a layer of HfO₂, less this stack's.", "check_against_measurements": "This method missed its check: for six elements, differences between mean shifts were 0.32 V off, where 0.25 was allowed and predicting no change gives 0.44. That supports a large change's direction, and not its size. The other quantities are unchecked. No measured shift was compared for Lu. No measured shift was compared for Nb.", "limits": "There is no silicon channel, gate metal or fixed charge, and the layer was put at the interface by hand. The potentials have no explicit long-range electrostatics. PET-MAD's energies favour large dipoles more than r²SCAN's do, so it probably exaggerates differences between layers. The slab's free faces can set its gap. The melt's height is fixed by an assumed volume for each oxide, which the added thickness mostly repeats.", "note": "This is one small glass. Its step scatters from glass to glass by 0.6 to 1.2 V, depending on the layer, so only the mean of many is a prediction. A state's shares are as the DFT code divides it among the atoms, and another division would give other shares.", "zero_of_the_shifts": "The blank only adds HfO₂ to HfO₂, which should shift nothing, yet its vacuum step lies 0.26 ± 0.05 V from that of the stack with no layer, for an unknown cause. So the zero of these shifts is unsure by about that much, and those from the blank were mostly more negative than the measured ones. This layer's mean shift is negative from the blank and positive from the stack with no layer, so the calculation doesn't show which way it moves a threshold.", "threshold_shift_of_all_cells_V": {"mean": -0.07, "standard_error": 0.066, "cells": 128, "mean_from_the_stack_with_no_layer": 0.194}, "r2SCAN": {"vacuum_step_hafnia_less_silica_eV": -0.724, "slab_gap_eV": 3.183, "highest_filled_state_shares": {"O": 0.95, "Si": 0.0, "Hf": 0.05, "Nb": 0.0, "Lu": 0.0}, "lowest_empty_state_shares": {"O": 0.32, "Si": 0.0, "Hf": 0.07, "Nb": 0.6, "Lu": 0.01}, "threshold_shift_V": -0.615, "largest_force_left_eV_per_angstrom": 0.07, "dopants": {"Lu": {"effective_coordination_number": 4.98, "oxygen_bond_angstrom": 2.195, "share_of_its_oxygens_on_Si": 0.33, "share_of_its_oxygens_on_Hf": 0.22}, "Nb": {"effective_coordination_number": 4.39, "oxygen_bond_angstrom": 1.896, "share_of_its_oxygens_on_Si": 0.29, "share_of_its_oxygens_on_Hf": 0.54}}, "Si_O_Si_bridges": 41, "oxygens_on_one_Si": 14, "O_O_bonds": 0}, "structure_from_the_learned_potentials": {"cell_angstrom": [10.5, 10.5, 30.0], "elements": "O Si O O O O Si O O O Si O O O Si O O Si O Si O Si O O O Si O Si Si O Si Si O O O O Si O O O O O Si O O O O O Si Si Si Si O O O O O O O O Si O O Si Si Si O O Si O Si O Hf O O O Hf Hf Hf O O O Hf Hf O O O Hf Hf O O Hf O O O O Hf O O Hf Hf Hf O O O O O O Hf O Hf O O O O O Hf O Hf Hf O Hf O Hf O O O O O O Hf O Hf O O O O O Hf Hf O O O O Nb O O O Nb O Lu O O O O Nb O O O O Nb O O O O O Lu Nb Nb O", "tags": "10101111011001011011101010001011110111000010000100101010010000010110110022222221112212211212111112211222112221112121212121212121221122121211121111111111111111111111111111", "positions_angstrom": [[5.174, 9.24, 16.945], [9.276, 6.598, 8.949], [10.389, 3.082, 14.298], [2.996, 5.014, 5.232], [6.858, 3.034, 10.599], [7.61, 8.297, 15.715], [0.086, 6.455, 14.07], [7.951, 0.069, 13.862], [1.563, 6.036, 6.962], [8.786, 6.286, 10.469], [0.331, 2.393, 12.915], [9.256, 2.443, 7.516], [2.486, 1.594, 8.956], [4.563, 7.927, 19.233], [8.118, 1.306, 7.405], [7.28, 0.602, 11.388], [2.151, 8.179, 11.197], [5.619, 5.34, 8.503], [2.937, 3.878, 10.301], [3.47, 0.65, 9.907], [7.23, 2.603, 13.12], [3.418, 9.474, 7.486], [5.921, 4.256, 16.228], [8.483, 7.932, 8.43], [0.367, 9.694, 13.231], [4.455, 5.193, 5.934], [5.246, 6.572, 5.572], [1.819, 4.564, 6.299], [7.205, 4.388, 17.217], [4.248, 5.209, 7.592], [4.846, 5.149, 15.423], [1.296, 4.014, 10.28], [9.49, 5.807, 13.076], [7.185, 5.11, 12.204], [0.328, 7.123, 8.895], [2.809, 9.391, 14.128], [8.013, 1.215, 12.717], [1.096, 5.588, 10.75], [0.644, 3.569, 8.803], [4.739, 2.2, 7.649], [10.146, 8.079, 6.521], [4.772, 8.794, 6.91], [8.319, 6.231, 12.025], [6.522, 4.073, 7.983], [7.016, 1.912, 6.371], [3.622, 9.763, 9.088], [6.17, 6.789, 8.03], [4.973, 1.198, 10.203], [5.922, 2.996, 6.892], [5.887, 7.631, 6.657], [6.57, 1.482, 10.212], [8.675, 8.676, 7.005], [9.578, 1.488, 12.423], [8.685, 10.321, 7.053], [0.683, 3.215, 11.547], [0.257, 4.085, 6.196], [2.465, 3.141, 6.82], [7.793, 7.678, 12.527], [2.119, 8.528, 7.339], [7.323, 1.287, 8.82], [10.026, 3.853, 7.649], [3.101, 0.407, 6.753], [5.366, 3.873, 5.632], [4.1, 4.714, 11.08], [0.922, 7.451, 7.402], [6.56, 3.645, 12.068], [4.928, 3.789, 12.129], [9.201, 5.213, 8.05], [1.948, 6.63, 11.657], [5.198, 5.314, 10.043], [3.167, 1.871, 7.5], [7.318, 8.254, 6.167], [9.629, 2.377, 23.239], [8.274, 9.381, 24.699], [3.023, 5.877, 24.709], [8.274, 5.877, 24.701], [9.642, 5.876, 23.232], [6.972, 4.125, 24.338], [9.641, 9.378, 23.23], [9.2, 0.649, 19.18], [1.214, 0.687, 19.038], [3.709, 1.058, 18.902], [1.727, 7.627, 24.339], [6.979, 7.628, 24.33], [3.906, 9.434, 21.163], [8.215, 0.641, 22.749], [5.824, 2.379, 24.767], [10.468, 2.386, 19.584], [8.007, 7.615, 20.601], [2.965, 4.12, 22.758], [10.413, 5.856, 17.344], [1.719, 0.629, 24.346], [2.047, 6.694, 18.621], [4.142, 2.372, 21.119], [6.781, 2.424, 20.848], [3.9, 5.993, 16.508], [5.308, 2.356, 19.43], [0.571, 2.377, 24.768], [5.494, 4.125, 22.954], [2.407, 2.428, 17.811], [10.365, 3.829, 16.135], [4.389, 5.878, 23.236], [0.246, 4.125, 22.956], [5.834, 5.882, 24.759], [1.285, 6.977, 13.108], [1.588, 2.289, 20.904], [2.978, 7.63, 22.755], [5.493, 0.631, 22.954], [4.377, 2.379, 23.246], [3.787, 3.634, 18.854], [2.796, 4.156, 20.673], [6.725, 3.737, 18.657], [5.835, 9.376, 24.76], [1.75, 1.646, 13.356], [5.504, 7.629, 22.942], [9.272, 2.314, 21.166], [6.972, 0.63, 24.338], [6.3, 0.578, 19.078], [4.389, 9.379, 23.238], [2.72, 0.536, 20.611], [3.015, 2.38, 24.727], [3.081, 7.509, 20.582], [8.216, 4.118, 22.75], [7.836, 4.24, 20.632], [0.582, 5.881, 24.763], [6.925, 5.984, 20.498], [3.023, 9.38, 24.71], [4.091, 5.79, 21.094], [0.245, 0.632, 22.955], [2.964, 0.641, 22.76], [8.866, 7.45, 17.121], [1.549, 9.074, 20.214], [1.721, 4.124, 24.345], [8.266, 2.379, 24.718], [2.124, 7.773, 15.987], [0.256, 7.628, 22.946], [1.306, 3.99, 19.21], [8.229, 7.63, 22.745], [7.789, 0.582, 20.685], [0.179, 5.737, 19.532], [9.327, 4.133, 19.29], [0.581, 9.375, 24.762], [0.795, 5.434, 15.07], [6.83, 9.268, 20.777], [5.778, 9.182, 18.658], [1.608, 5.908, 20.927], [5.521, 9.025, 13.863], [10.306, 9.196, 17.338], [2.001, 9.612, 12.489], [9.987, 7.642, 15.028], [0.822, 9.285, 15.374], [8.452, 3.646, 16.514], [0.353, 2.358, 17.412], [2.012, 4.135, 16.7], [7.653, 5.938, 17.341], [7.265, 8.803, 13.989], [9.374, 5.887, 21.134], [4.674, 1.303, 13.849], [2.684, 0.418, 11.283], [3.904, 4.036, 14.666], [1.995, 6.074, 16.876], [9.418, 9.438, 20.99], [5.344, 6.396, 14.565], [3.401, 5.941, 11.867], [7.459, 8.322, 18.478], [2.935, 1.536, 16.112], [4.278, 8.102, 15.366], [10.466, 9.614, 19.253], [3.351, 2.226, 14.398], [9.689, 7.594, 19.196]]}, "structure_after_r2SCAN": {"cell_angstrom": [10.5, 10.5, 30.0], "elements": "O Si O O O O Si O O O Si O O O Si O O Si O Si O Si O O O Si O Si Si O Si Si O O O O Si O O O O O Si O O O O O Si Si Si Si O O O O O O O O Si O O Si Si Si O O Si O Si O Hf O O O Hf Hf Hf O O O Hf Hf O O O Hf Hf O O Hf O O O O Hf O O Hf Hf Hf O O O O O O Hf O Hf O O O O O Hf O Hf Hf O Hf O Hf O O O O O O Hf O Hf O O O O O Hf Hf O O O O Nb O O O Nb O Lu O O O O Nb O O O O Nb O O O O O Lu Nb Nb O", "tags": "10101111011001011011101010001011110111000010000100101010010000010110110022222221112212211212111112211222112221112121212121212121221122121211121111111111111111111111111111", "positions_angstrom": [[4.852, 8.819, 16.842], [9.276, 6.598, 8.949], [10.222, 2.887, 14.173], [2.996, 5.014, 5.232], [6.831, 2.975, 10.6], [7.391, 8.028, 15.609], [-0.009, 6.212, 13.993], [7.798, -0.035, 13.838], [1.563, 6.036, 6.962], [8.721, 6.255, 10.424], [0.168, 2.217, 12.794], [9.256, 2.443, 7.516], [2.486, 1.594, 8.956], [4.163, 7.394, 19.067], [8.118, 1.306, 7.405], [7.126, 0.492, 11.36], [1.956, 8.15, 11.24], [5.619, 5.34, 8.503], [2.914, 3.863, 10.309], [3.427, 0.63, 9.918], [7.127, 2.5, 13.11], [3.418, 9.474, 7.486], [5.593, 3.825, 16.023], [8.483, 7.932, 8.43], [0.145, 9.5, 13.223], [4.455, 5.193, 5.934], [5.246, 6.572, 5.572], [1.819, 4.564, 6.299], [6.875, 3.921, 17.033], [4.248, 5.209, 7.592], [4.544, 4.8, 15.284], [1.276, 3.968, 10.288], [9.473, 5.607, 12.911], [7.127, 5.038, 12.176], [0.328, 7.123, 8.895], [2.603, 9.236, 14.106], [7.866, 1.098, 12.681], [1.033, 5.528, 10.759], [0.644, 3.569, 8.803], [4.739, 2.2, 7.649], [10.146, 8.079, 6.521], [4.772, 8.794, 6.91], [8.267, 6.137, 11.971], [6.522, 4.073, 7.983], [7.016, 1.912, 6.371], [3.622, 9.763, 9.088], [6.17, 6.789, 8.03], [4.913, 1.219, 10.181], [5.922, 2.996, 6.892], [5.887, 7.631, 6.657], [6.511, 1.441, 10.188], [8.675, 8.676, 7.005], [9.412, 1.358, 12.253], [8.685, 10.321, 7.053], [0.654, 3.092, 11.505], [0.257, 4.085, 6.196], [2.465, 3.141, 6.82], [7.761, 7.573, 12.516], [2.119, 8.528, 7.339], [7.323, 1.287, 8.82], [10.026, 3.853, 7.649], [3.101, 0.407, 6.753], [5.366, 3.873, 5.632], [4.079, 4.714, 11.07], [0.922, 7.451, 7.402], [6.499, 3.577, 12.063], [4.88, 3.772, 12.117], [9.201, 5.213, 8.05], [1.881, 6.583, 11.662], [5.188, 5.3, 10.035], [3.167, 1.871, 7.5], [7.318, 8.254, 6.167], [9.164, 1.853, 23.08], [7.809, 8.857, 24.54], [2.559, 5.352, 24.55], [7.809, 5.352, 24.541], [9.177, 5.352, 23.073], [6.508, 3.6, 24.179], [9.177, 8.854, 23.071], [8.799, 0.144, 19.024], [0.811, 0.169, 18.89], [3.312, 0.594, 18.741], [1.262, 7.102, 24.18], [6.514, 7.103, 24.171], [3.501, 8.931, 20.979], [7.751, 0.117, 22.59], [5.359, 1.855, 24.608], [10.07, 1.869, 19.416], [7.582, 7.083, 20.446], [2.501, 3.595, 22.599], [10.06, 5.411, 17.194], [1.254, 0.105, 24.187], [1.65, 6.239, 18.511], [3.721, 1.844, 20.959], [6.367, 1.939, 20.7], [3.622, 5.601, 16.422], [4.926, 1.87, 19.277], [0.107, 1.853, 24.609], [5.03, 3.6, 22.795], [2.057, 2.006, 17.678], [10.066, 3.493, 16.058], [3.925, 5.353, 23.077], [-0.219, 3.6, 22.797], [5.369, 5.358, 24.6], [1.265, 6.761, 13.158], [1.164, 1.782, 20.734], [2.513, 7.105, 22.595], [5.029, 0.107, 22.795], [3.913, 1.854, 23.086], [3.427, 3.175, 18.733], [2.386, 3.657, 20.526], [6.373, 3.231, 18.451], [5.37, 8.851, 24.601], [1.498, 1.323, 13.253], [5.04, 7.104, 22.783], [8.849, 1.799, 20.989], [6.508, 0.106, 24.178], [5.903, 0.09, 18.952], [3.924, 8.854, 23.079], [2.322, 0.044, 20.445], [2.55, 1.856, 24.568], [2.671, 7.0, 20.418], [7.752, 3.594, 22.591], [7.447, 3.729, 20.457], [0.118, 5.356, 24.604], [6.508, 5.456, 20.299], [2.558, 8.856, 24.551], [3.665, 5.281, 20.936], [-0.219, 0.107, 22.796], [2.5, 0.116, 22.6], [8.524, 7.007, 17.001], [1.132, 8.577, 20.107], [1.256, 3.6, 24.186], [7.801, 1.855, 24.559], [1.892, 7.46, 15.928], [-0.208, 7.104, 22.786], [0.924, 3.493, 19.05], [7.764, 7.105, 22.586], [7.372, 0.084, 20.525], [-0.216, 5.233, 19.379], [8.949, 3.623, 19.114], [0.117, 8.85, 24.602], [0.617, 5.145, 15.003], [6.403, 8.749, 20.609], [5.386, 8.676, 18.578], [1.181, 5.392, 20.786], [5.358, 8.77, 13.767], [9.957, 8.723, 17.247], [1.796, 9.612, 12.502], [9.779, 7.343, 14.923], [0.569, 8.977, 15.357], [8.138, 3.203, 16.329], [0.026, 1.904, 17.208], [1.703, 3.738, 16.604], [7.312, 5.479, 17.158], [7.113, 8.678, 13.93], [8.942, 5.364, 20.967], [4.465, 1.124, 13.701], [2.629, 0.342, 11.261], [3.534, 3.773, 14.492], [1.736, 5.699, 16.733], [8.979, 8.928, 20.848], [5.067, 6.054, 14.461], [3.376, 5.974, 11.798], [7.067, 7.816, 18.344], [2.73, 1.186, 15.992], [4.027, 7.786, 15.194], [10.063, 9.105, 19.153], [3.099, 1.936, 14.308], [9.292, 7.093, 19.063]]}, "run_times": ["melt and quench of 2 cells with the learned potential PET-MAD, 64 runs (170 atoms): 2,197 to 5,024 s each on 4 vCPUs (AMD EPYC, Intel Xeon).", "r²SCAN relaxation, 128 runs (170 atoms): 110 to 1,292 s each on 16 vCPUs (AMD EPYC, Intel Xeon).", "HSE06 single point, 4 runs (170 atoms): 473 to 808 s each on 16 vCPUs (AMD EPYC, Intel Xeon)."]}